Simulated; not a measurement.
{"formula": "TlCr2PaO8", "space_group": "C2/m", "property": "relaxed structure and formation energy", "method": {"name": "r²SCAN", "program": "dft", "known_error": "On compounds of Pa to Cm in our tests, with or without rVV10, it missed over 50 measured formation enthalpies by 0.07 to 0.08 eV per atom and 147 volumes by 2.2% on average. Its competing phases and elements may have used any of our builds. Put on one zero, their energies agreed within 0.13 meV per atom in nine of ten, but about one magnetic run in fifty ended in another state."}, "notes": ["A learned potential took the relaxation's first steps, and DFT finished it. No distortion of lower symmetry was looked for, except any that an order of spins or orbitals brings, so the crystal may be unstable against one.", "The values with spin–orbit coupling rest on a further run, with no atom moved and the spins started along c. All the others leave it out. With Pa to Cm we haven't tested the coupling's effect on the formation energy against measurement, and it can differ much between functionals and between programs.", "The hull is built from a list of measured and predicted phases of these elements, in the same method. Most of those were relaxed by a learned potential and then loosely by DFT, which in a few left the potential's cell as it was.", "In our tests the cohesive energies of 22 transition metals missed by 0.4 eV per atom on average, and a compound carries its elements' errors in proportion.", "In our tests the cohesive energies of Th to Cm missed by up to 1 eV per atom.", "Without spin–orbit coupling, which lowers free atoms of Tl, Pb, Bi and Po, the cohesive energy is too high.", "A label such as O1 counts that element's sites, in the structure's order.", "Our list of phases has no other structure of this formula, so none was compared.", "Few compounds of Pa have been made, so a missing competing phase is likelier than usual.", "Protactinium has no stable isotope, so this crystal is radioactive.", "r²SCAN can choose the wrong magnetic order, or give one to a crystal that really has none."], "caution": "Some of these results are doubtful; see the notes after them.", "values": {"formation_energy_eV_per_atom": -2.301, "energy_above_hull_meV_per_atom": 122, "cohesive_energy_eV_per_atom": 5.48, "band_gap_eV": 0.19, "gap_is_direct": false, "least_direct_gap_eV": 0.47, "density_g_per_cm3": 5.05, "volume_Å3_per_atom": 18.29, "magnetic_order": "ferromagnetic", "kind_of_order_is_decided_in_this_method": false, "net_moment_μB_per_formula_unit": 2.0, "formation_energy_with_spin_orbit_eV_per_atom": -2.295, "band_gap_with_spin_orbit_eV": 0.19, "dimensions_of_bonding": 3, "is_polar": false, "nearest_neighbours_Å": {"Cr–O": 1.59, "Pa–O": 2.13, "Tl–O": 2.99}, "neighbours": {"Tl": "12 O at 2.99 to 3.36 Å", "Cr": "4 O (1 at 1.59, 1 at 1.70 and 2 at 1.75 Å) [CrO₄ tetrahedron, angles 104 to 117°]", "Pa": "6 O (4 at 2.13 and 2 at 2.22 Å) [PaO₆ octahedron, angles 87 to 93°]", "O1": "1 Cr at 1.70 Å, 1 Pa at 2.22 Å and 1 Tl at 3.17 Å", "O2": "1 Cr at 1.59 Å and 3 Tl (2 at 3.33 and 1 at 3.36 Å)", "O3": "1 Cr at 1.75 Å, 1 Pa at 2.13 Å and 1 Tl at 2.99 Å"}, "shortest_distances_of_other_pairs_Å": {"Tl–Cr": 3.81, "Cr–Pa": 3.82, "Tl–Pa": 3.82}, "lowest_mixture_of_other_formulas": [{"formula": "TlCr3O8", "space_group": "C2/m", "share_of_atoms": 0.5, "formation_energy_eV_per_atom": -1.878, "structure_is_from": "the Materials Project"}, {"formula": "Pa2O5", "space_group": "R-3m", "share_of_atoms": 0.292, "formation_energy_eV_per_atom": -3.848, "structure_is_from": "our own calculations"}, {"formula": "Tl2CrO4", "space_group": "C2/m", "share_of_atoms": 0.146, "formation_energy_eV_per_atom": -1.543, "structure_is_from": "the Materials Project"}, {"formula": "CrO2", "space_group": "P4_2/mnm", "share_of_atoms": 0.062, "formation_energy_eV_per_atom": -2.185, "structure_is_from": "the Materials Project"}], "energy_above_that_mixture_meV_per_atom": 122}, "structure": {"cell": {"a": 10.07, "b": 5.703, "c": 7.647, "beta": 91.32}, "sites": [["Tl", "2a", 0, 0, 0], ["Cr", "4i", 0.3329, 0, 0.2459], ["Pa", "2c", 0, 0, 0.5], ["O", "4i", 0.1831, 0, 0.3428], ["O", "4i", 0.3328, 0, 0.0377], ["O", "8j", 0.0755, 0.2585, 0.6776]], "relaxed_in": "r²SCAN", "before_relaxation": {"source": "a calculated one from the Alexandria database", "space_group": "P-3m1", "cell": {"a": 5.852, "c": 7.872}, "sites": [["Tl", "1a", 0, 0, 0], ["Cr", "2d", "1/3", "2/3", 0.2552], ["Pa", "1b", 0, 0, 0.5], ["O", "2d", "1/3", "2/3", 0.0477], ["O", "6i", 0.1709, 0.8291, 0.3347]]}}, "notes_on_the_results": {"notes": ["The crystal's relaxation began in space group P-3m1 with 12 atoms in the primitive cell, and didn't keep that symmetry.", "Through its 12 O, Tl shares faces with 2 Pa, and edges with 6 Tl and 6 Cr. Through its 4 O, Cr shares edges with 3 Tl, and corners with 3 Pa. Through its 6 O, Pa shares faces with 2 Tl, and corners with 6 Cr.", "The formation energy is relative to hcp Tl, antiferromagnetic bcc Cr, tetragonal Pa and O₂ molecules.", "The magnetic order is undecided, since the lowest states are too close to rank with confidence.", "The gap depends on the order: in r²SCAN and on the same k-points, another state, with opposed spins and no net moment, has a gap that is 0.27 eV wider.", "The band gap is indirect, from a point near k = (0.03, 0.58, 0.05) to Γ. Both edges of the gap belong to the majority spin. The least direct gap within one spin lies at the zone-boundary point k = (0.5, 0.5, 0). Here k is in the reciprocal axes of the conventional cell.", "Spin–orbit coupling changes the gap by at most a third, and on average narrows the direct gaps by under a third of the least one, so the bands are taken not to be inverted by it.", "Without a U, the gap in r²SCAN of a compound with moments on an open d shell can be several times too narrow."]}, "run_times": {"relaxation_and_ground_state": ["The learned potential PET-OMat, first guess at the structure, which DFT may not use (12 atoms): 8 s on 4 vCPUs (Intel Xeon).", "r²SCAN single point, 13 runs: from 7 s (12 atoms, 100 k-points, light settings) to 37 s (24 atoms, 50 k-points, spin-polarised, light settings) on 4 vCPUs, summing to 4.3 min.", "r²SCAN single point, 15 runs (spin-polarised): from 7 s (24 atoms, 50 k-points, light settings) to 58 s (24 atoms, 90 k-points) on 16 vCPUs, summing to 4.4 min.", "r²SCAN relaxation, 4 runs (spin-polarised): from 9 s (12 atoms, 240 k-points, 6 steps) to 52 s (12 atoms, 180 k-points, 14 steps) on 16 vCPUs, summing to 2.0 min.", "r²SCAN single point with band energies, 3 runs (12 atoms, 180 k-points, spin-polarised): from 9 s (bands at 27 k-points) to 27 s (bands at 166 k-points) on 16 vCPUs, summing to 49 s.", "r²SCAN single point with band energies (12 atoms, 64 k-points, bands at 17 k-points, spin-polarised): 19 s on 4 vCPUs (AMD EPYC).", "r²SCAN+SOC single point with band energies, 2 runs (12 atoms, 64 k-points): 21 s (bands at 17 k-points) and 34 s (with a search for the band edges over many further k-points) on 16 vCPUs (Intel Xeon).", "Together these used 2.5 vCPU-hours."]}}